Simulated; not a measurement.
{"formula": "CsTlY2Se4", "space_group": "P-6m2", "property": "spin–orbit splittings at the band edges", "method": {"name": "r²SCAN with spin–orbit coupling", "program": "dft", "known_error": "In our tests on 11 semiconductors with no atom heavier than tellurium, r²SCAN's split-off energies were typically 5% under the measured ones (in Carrier and Wei, arXiv:cond-mat/0403409), while its gaps are usually too narrow, and its spin splittings have had only one test against measurement (Sakano et al., arXiv:1205.3005)."}, "notes": ["The bands, and so the gap, were made self-consistent with spin–orbit coupling, with no atom moved.", "Coordinates of k are in the reciprocal axes of the conventional cell.", "The remaining notes are on the crystal's structure and ground state.", "The gap in r²SCAN+rVV10 is typically 20 to 30% too narrow, by our tests."], "values": {"r²SCAN_gap_without_the_coupling_eV": 1.87, "r²SCAN_gap_with_the_coupling_eV": 1.82, "valence_top_at": "A", "conduction_bottom_at": "near k = (0.5, 0, 0.17)", "valence_spin_splitting_meV": 0, "valence_spin_splitting_coefficient_α_eV_Å": "under 0.05", "conduction_spin_splitting_meV": 8, "conduction_spin_splitting_coefficient_α_eV_Å": 0.07}, "structure": {"cell": {"a": 4.172, "c": 16.018}, "sites": [["Cs", "1a", 0, 0, 0], ["Tl", "1d", "1/3", "2/3", 0.5], ["Y", "2i", "2/3", "1/3", 0.2606], ["Se", "2g", 0, 0, 0.3588], ["Se", "2h", "1/3", "2/3", 0.1624]], "relaxed_in": "r²SCAN+rVV10", "starting_structure": "a calculated one from the Open Quantum Materials Database"}, "ground_state": {"method": "r²SCAN+rVV10", "program": "dft", "energy_above_hull_meV_per_atom": 1, "magnetic_order": "none"}, "notes_on_the_results": {"notes": ["Without the coupling, neither edge is a threefold level that lies clear of the other bands, so no split-off energy is given.", "Spins at the valence edge: the band's two branches lie within 1 meV of each other. Near A they have no splitting that is linear in k, or one with a coefficient under 0.05 eV Å.", "Spins at the conduction edge: the band's two branches lie 7.7 meV apart. The edge lies 0.065 Å⁻¹ from M, where time reversal makes them meet, and under 1 meV lower than the band there. Near M they part by 2αk, with a linear coefficient α of 0.07 eV Å along [0 0 1] and next to nothing across it. The spins keep mostly to one axis, along [0 1 0]. Their component along it makes up 100% of their squared length, with each direction of k weighted by its splitting squared. The points that are equivalent to it, or nearly, have other axes, and over them all the share is 50%. Rashba's pattern makes up 53% of the spins' squared length, with the same weights."]}, "run_times": {"this_property": ["r²SCAN single point, 2 runs (8 atoms): 13 s (72 k-points) and 18 s (243 k-points) on 4 vCPUs (Intel Xeon).", "r²SCAN single point with band energies, 2 runs (8 atoms, 72 k-points): 16 s (bands at 15 k-points) and 26 s (bands at 48 k-points) on 4 vCPUs (Intel Xeon).", "r²SCAN+SOC single point with band energies (8 atoms, 72 k-points, with a search for the band edges over many further k-points): 24 s on 16 vCPUs (AMD EPYC).", "Together these used 11 vCPU-minutes."]}}